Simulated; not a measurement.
{"formula": "Sr3Be2O5", "space_group": "P2_1/c", "property": "electric field gradients and quadrupole couplings", "method": {"name": "r²SCAN", "program": "dft", "known_error": "In our tests on 74 crystals, 83 quadrupole couplings of various elements lay typically 10% from the measured ones, and within 25% four times in five, though small ones can be far off."}, "notes": ["The gradients are for atoms at rest. Vzz is the tensor's principal value of largest size. A coupling is the size of eQVzz/h, for the isotope's tabulated quadrupole moment Q (Stone, IAEA, INDC(NDS)-0833, 2021). A site's number counts its element's sites in the structure's order.", "The remaining notes are on the crystal's structure and ground state.", "The gap in r²SCAN is typically 20 to 30% too narrow, by our tests."], "caution": "Some of these results are doubtful; see the notes after them.", "structure": {"cell": {"a": 3.715, "b": 9.599, "c": 7.902, "beta": 99.15}, "sites": [["Sr", "2a", 0, 0, 0], ["Sr", "4e", 0.4299, 0.1811, 0.6572], ["Be", "4e", 0.131, 0.6066, 0.1447], ["O", "2c", 0, 0, 0.5], ["O", "4e", 0.0087, 0.7396, 0.6217], ["O", "4e", 0.422, 0.5599, 0.2961]], "relaxed_in": "r²SCAN", "starting_structure": "a calculated one from the Open Quantum Materials Database"}, "values": {"sites": {"Sr1": {"Vzz_1e21_V_per_m2": 4.16, "asymmetry": 0.98, "isotope": "87Sr", "quadrupole_coupling_size_MHz": 30.7, "highest_NQR_line_MHz": 4.69}, "Sr2": {"Vzz_1e21_V_per_m2": 11.4, "asymmetry": 0.72, "isotope": "87Sr", "quadrupole_coupling_size_MHz": 83.9, "highest_NQR_line_MHz": 13.4}, "Be": {"Vzz_1e21_V_per_m2": 1.22, "asymmetry": 0.23, "isotope": "9Be", "quadrupole_coupling_size_MHz": 1.56, "highest_NQR_line_MHz": 0.786}, "O1": {"Vzz_1e21_V_per_m2": -4.65, "asymmetry": 0.16, "Vzz_axis": "at 89° to its shortest bond (to Be)", "isotope": "17O", "quadrupole_coupling_size_MHz": 2.88, "highest_NQR_line_MHz": 0.859}, "O2": {"Vzz_1e21_V_per_m2": 2.33, "asymmetry": 0.5, "Vzz_axis": "at 74° to its shortest bond (to Be)", "isotope": "17O", "quadrupole_coupling_size_MHz": 1.45, "highest_NQR_line_MHz": 0.415}, "O3": {"Vzz_1e21_V_per_m2": -1.65, "asymmetry": 0.77, "Vzz_axis": "at 87° to its shortest bond (to Be)", "isotope": "17O", "quadrupole_coupling_size_MHz": 1.02, "highest_NQR_line_MHz": 0.281}}}, "ground_state": {"method": "r²SCAN", "program": "dft", "energy_above_hull_meV_per_atom": 3, "magnetic_order": "none"}, "notes_on_the_results": {"notes": ["By Löwdin's projections, O1's p orbital along the axis of Vzz holds 1.73 electrons, and the two across it 1.65 each on average; O2's p orbital along the axis of Vzz holds 1.65 electrons, and the two across it 1.69 each on average; O3's p orbital along the axis of Vzz holds 1.70 electrons, and the two across it 1.66 each on average. These counts move charge from anions to cations, so they compare only between sites with like neighbours, and to about 0.03 electron. In our tests an imbalance of under 0.2 electron followed the gradient poorly.", "Where the asymmetry is near 1, Vzz's sign and axis say little."]}, "run_times": {"this_property": ["r²SCAN single point with electric field gradients (20 atoms, 144 k-points): 7 s on 16 vCPUs (AMD EPYC).", "r²SCAN single point (20 atoms, 144 k-points): 11 s on 16 vCPUs (AMD EPYC).", "Together these used 4.8 vCPU-minutes."]}}